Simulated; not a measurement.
{"series": "Core levels of the products of the adsorption of the hydrogen halides on fluorinated wurtzite ZnO(10-10), with 11.9 F per nm²", "what_changes": "the halogen", "about": "These values are gathered from the members' own records, and the series may have further members that aren't given here. A pair of members is compared in the methods that have both. The methods disagree on it if two put it in opposite orders, each by more than any stated margin, and it's otherwise too close to tell if one is within that margin. Signs are counted likewise. A percentage is null where the mean size is within the margin. Agreement between methods doesn't show that they're right.", "quantities": [{"quantity": "shift of the named atom's line from the free molecule's, in eV", "methods_and_checks": ["Plane-wave PAW DFT in VASP 6.6.1, as the difference of total energies with and without a core hole, corrected on a surface for the hole's periodic images. Each functional takes the same structure, which r²SCAN+rVV10 in our DFT code relaxed, mostly from a learned potential's proposal. Each element's binding energies are tied to one measured line, so the functionals' agreement on their size shows little, and it's their changes between members that test them. The runs have a frozen core, and on our test molecules r²SCAN's 2p shifts of Al, Si, P and S were on average 6 to 7% larger than all-electron PySCF's, by up to 0.6 eV, and some metals' were off by as large a share or more. A small shift whose initial- and final-state parts nearly cancel can be off by a larger one. A member with unlike atoms of an element gives the sort that its note names. Unless the quantity names an element, that atom can be of another element from one member to the next, as the one that binds comes first. Outside metals each face has its own zero, its vacuum level, so a change of binding energy between faces includes that of their potentials, and spectra wouldn't show it as it stands. Members can differ in their site and coverage, and their own records have the known errors."], "members": [{"member": "HF", "note": "1s of F, bonded to 3 Zn of the surface; counted from free HF's F bonded to H; its sort is unchecked against measurements", "r²SCAN": -2.78, "HSE06": -2.76, "PBEsol": -2.98}, {"member": "HCl", "note": "2p3/2 of Cl, bonded to 2 Zn of the surface; counted from free HCl's Cl bonded to H; its sort is unchecked against measurements", "r²SCAN": -1.67, "HSE06": -1.55, "PBEsol": -1.75}, {"member": "HBr", "note": "3d5/2 of Br, bonded to 2 Zn of the surface; counted from free HBr's Br bonded to H; its sort is unchecked against measurements", "r²SCAN": -1.96, "HSE06": -1.85, "PBEsol": -2.02}], "agreement": {"margin": 0.1, "all methods": {"on_each_member's_sign": {"agree": 3, "disagree": 0}, "on_each_pair's_order": {"agree": 3, "disagree": 0}}, "HSE06 against r²SCAN": {"on_each_member's_sign": {"agree": 3, "disagree": 0}, "on_each_pair's_order": {"agree": 3, "disagree": 0}, "mean_difference": 0.0833, "mean_absolute_difference_as_percent_of_the_mean_size": 3.9, "mean_absolute_difference_in_changes_between_members_as_percent_of_their_mean_size": 9.0}, "PBEsol against r²SCAN": {"on_each_member's_sign": {"agree": 3, "disagree": 0}, "on_each_pair's_order": {"agree": 3, "disagree": 0}, "mean_difference": -0.113, "mean_absolute_difference_as_percent_of_the_mean_size": 5.3, "mean_absolute_difference_in_changes_between_members_as_percent_of_their_mean_size": 12.6}}}, {"quantity": "shift from the substrate's own line, of a surface atom that the species has changed, in eV", "methods_and_checks": ["Plane-wave PAW DFT in VASP 6.6.1, as the difference of total energies with and without a core hole, corrected on a surface for the hole's periodic images. Each functional takes the same structure, which r²SCAN+rVV10 in our DFT code relaxed, mostly from a learned potential's proposal. Each element's binding energies are tied to one measured line, so the functionals' agreement on their size shows little, and it's their changes between members that test them. The runs have a frozen core, and on our test molecules r²SCAN's 2p shifts of Al, Si, P and S were on average 6 to 7% larger than all-electron PySCF's, by up to 0.6 eV, and some metals' were off by as large a share or more. A small shift whose initial- and final-state parts nearly cancel can be off by a larger one. A member with unlike atoms of an element gives the sort that its note names. Unless the quantity names an element, that atom can be of another element from one member to the next, as the one that binds comes first. Outside metals each face has its own zero, its vacuum level, so a change of binding energy between faces includes that of their potentials, and spectra wouldn't show it as it stands. Members can differ in their site and coverage, and their own records have the known errors."], "members": [{"member": "HF", "note": "2p3/2 of surface Zn bonded to 2 O and 2 F, and to F of the species; its sort is unchecked against measurements", "r²SCAN": 0.84, "HSE06": 0.88, "PBEsol": 0.72}, {"member": "HCl", "note": "2p3/2 of surface Zn bonded to 2 F and O, and to Cl of the species; its sort is unchecked against measurements", "r²SCAN": 0.96, "HSE06": 0.97, "PBEsol": 0.89}, {"member": "HBr", "note": "2p3/2 of surface Zn bonded to 2 F and 2 O, and to Br of the species; its sort is unchecked against measurements", "r²SCAN": 0.63, "HSE06": 0.64, "PBEsol": 0.54}], "agreement": {"margin": 0.1, "all methods": {"on_each_member's_sign": {"agree": 3, "disagree": 0}, "on_each_pair's_order": {"agree": 2, "disagree": 0, "too_close_to_tell": 1}}, "HSE06 against r²SCAN": {"on_each_member's_sign": {"agree": 3, "disagree": 0}, "on_each_pair's_order": {"agree": 2, "disagree": 0, "too_close_to_tell": 1}, "mean_difference": 0.02, "mean_absolute_difference_as_percent_of_the_mean_size": 2.5, "mean_absolute_difference_in_changes_between_members_as_percent_of_their_mean_size": 9.1}, "PBEsol against r²SCAN": {"on_each_member's_sign": {"agree": 3, "disagree": 0}, "on_each_pair's_order": {"agree": 3, "disagree": 0}, "mean_difference": -0.0933, "mean_absolute_difference_as_percent_of_the_mean_size": 11.5, "mean_absolute_difference_in_changes_between_members_as_percent_of_their_mean_size": 15.2}}}]}